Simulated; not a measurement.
{"defect": "a dangling bond on Si, backed by three Si", "passivant": "P in place of the Si", "place": "1.0 Å into the Si from interface 2, Si(001) under Si₂N₂O", "stack": "Si₂N₂O on Si(001)", "series": ["one dangling bond's passivants (at H120, a dangling bond on Si, backed by three Si) in a stack of Si₂N₂O on Si(001), by the passivant", "P in place of the Si on the dangling bonds in a stack of Si₂N₂O on Si(001)"], "model": "The clean cell has 244 atoms and is 11.5 × 11.5 Å in the plane. It repeats 18 Å of Si and 10 Å of amorphous Si₂N₂O, with no vacuum. In the plane the Si has r²SCAN's lattice constant (a = 5.444 Å). The film is one small, fully bonded network of about 2.9 g/cm³, which stands in for the glass. The channel's atoms with one, two and three bonds to O or N number 2, 6 and 1 at interface 1, and 2, 6 and 1 at interface 2. The cell is one of 48 networks that were annealed by switching bonds under a model of springs, with eight H atoms on chosen sorts of site. The learned potential PET-MAD relaxed the lowest, and r²SCAN chose among eight for a low energy, a clean gap, a small field in the channel and a usual density. The first choice broke bonds as it aged, and this is a later one. The cell was aged until 47 anneals and pushes with PET-MAD proposed nothing that r²SCAN put 0.01 eV lower. r²SCAN then relaxed its atoms and its period. A real interface has many local structures, and this is only one.", "method": "Plane-wave PAW DFT in our DFT code, with waves that fade out about a cutoff of 510 eV and end at 561, the one k-point (¼, ¼, ¼) and 0.01 eV of Gaussian smearing. The meta-GGA r²SCAN and the screened hybrid HSE06 each relaxed all the atoms, at a fixed lattice. The learned potential PET-MAD, which knows no charge, relaxed 12 starts of the bare defect and 17 with the passivant, and proposed their forms. Rough neutral single points, and then the relaxed states' orbitals, suggested which charges could be stable with the Fermi level between about -1.6 and 2.7 eV on HSE06's scale below. No charge past ±4 was tried, nor past ±2 in a cell that differs from the clean one only by an O atom or an added H. r²SCAN relaxed the likeliest forms, and any that were built by rule, with the charge +1, 0 or −1 when bare and +2, +1, 0, −1 or −2 with the passivant. HSE06 relaxed the lowest of them, and further starts. Each charge's lowest state was then solved again with a free spin and a search for lower electronic states. A charge counts only if it stays at the defect, and its periodic images are removed by this study's own solution of Komsa and Pasquarello's model for layered dielectrics. The single points are only of the charges that HSE06 holds. So small a cell can't show a shallow level. A layer's band edges are calculated apart, in the same functional on a k-mesh, and lined up by the potential at its inner atoms. They are the bulk material's, and lack a thin layer's confinement, though a monolayer's are those of the lone sheet. A crystal's have r²SCAN's shift from spin–orbit coupling, which nothing else has, and a glass's lie in the tails of its bands. No energy has vibrations or temperature.", "known_errors": "Against 10 measured activation energies of H₂'s reaction with dangling bonds and of the H's loss, with zero-point terms, HSE06 was 0.35 eV off on average (16% of their size). That missed our marks, but beat predicting no change between like cases. The others' mean misses were: HISS 0.36 eV (17%), r²SCAN 0.39 eV (18%). At the Si and Ge of a channel, its barriers counted from H₂ in the gas were on average 0.33 eV too low (21%), and its energies to free an H atom 0.48 eV too high (18%). Some of the measured barriers count from H₂ dissolved in the oxide, which could move that first error by 0.1 eV (6%) either way. Those are all in Si, SiGe, SiC or SiO₂, and no other material's, passivant's or step's energy was checked. r²SCAN's anharmonic X–H stretches were on average 2.6% from 12 measured ones, some of them on free surfaces. That failed our check, as it did no better between like cases than predicting no change. Against 10 measured levels of dangling bonds at Si and SiC under SiO₂, HSE06 was 0.58 eV off on average (28% of the gap). That failed our check, as it did no better between like cases than predicting no change. On Si its +1/0 levels were on average 0.31 eV too low (28%), and its 0/−1 levels 0.13 eV too high (12%). On SiC those of a C adatom over a second-layer C, which may not be the measured centre, were 2.01 eV too high (62%). Against 46 measured levels of main-group defects in bulk crystals, placed in the middle of such stacks' channels, HSE06 gave a value for 43, and was 0.13 eV off on average (7% of the gap). That missed our marks, but beat predicting no change between like cases. Against 24 measured levels of transition metals placed likewise, HSE06 was 0.18 eV off on average (13% of the gap). That passed our check. Against 9 measured levels in insulators, which are less surely assigned, HSE06 gave a value for 7, and was 0.54 eV off on average (8% of the insulator's calculated gap), mostly too low. That missed our marks, but beat predicting no change between like cases. Against 36 measured valence offsets at insulators, HSE06 was 0.73 eV off on average (36% of their size), mostly too low. That missed our marks, but beat predicting no change between like cases. HSE06's isotropic hyperfine couplings were a median of 22% from 9 measured ones. That missed our marks, but beat predicting no change between like cases. A 4×4 k-mesh moved r²SCAN's formation energies of seven defects by up to 0.03 eV (about 1%) in a stack on Si that is 12 Å wide, and a Si vacancy's by 0.18 eV (about 5%) in one of 11 Å. The search for forms had one round unless the method says two, and it can miss a lower one, above all in a glass. After one round, a harder search put some charge over 0.1 eV lower in r²SCAN in 18 of 70 random defects, by 0.55 eV on average (19% of those formation energies) and up to 1.3. After two, a third round did so in 8 of 50 others, by 0.47 eV on average (23% of those formation energies) and up to 1.0. A state with fewer than two unpaired electrons had our DFT code's light search for lower electronic states, and its standard one lowered none of 180 such states. In 139 defects, VASP's r²SCAN levels on the same structures differed by 0.02 eV on average (0.8% of the first layer's HSE06 gap). In 73 cases drawn at random, a wider search from another seed found a passivated form over 0.1 eV lower in r²SCAN for 21, by up to 3.44 eV (74% of its binding energy). In 69 cases, VASP's r²SCAN binding energy on the same structures differed by 0.03 eV on average (0.5%).", "notes": ["Bare: At a level outside the gap of Si, one of the two charges would in time give its carrier to those bands. It stays at the defect here, since this thin cell's gap is wider or its own atoms hold it.", "With the passivant: Other charges were tried only in r²SCAN, which gave none that HSE06 took up. This cell can't show a shallow level."], "conventions": "Edges, levels and orbitals count from each functional's own valence edge of Si, where that layer comes nearest to the bare defect. A built-in field makes that edge vary with depth, which moves any energy that changes the charge. A binding energy is what it takes to remove the passivant, and a reaction energy is negative where passivation gives energy off. A solid element has its r²SCAN structure, a dense k-mesh, and no spin unless it's Cr, Mn, Fe, Co or Ni. An energy at an edge or at mid-gap has the Fermi level there in Si, and each defect in its lowest held charge. Atoms keep their numbers in the clean stack, added ones follow those, and z runs across the layers. Each near atom is at its periodic image nearest the defect, so a bond may cross the cell's edge. An IAO charge is an atom's charge in our DFT code's intrinsic atomic orbitals.", "band_edges_eV": {"HSE06": {"Si": {"valence": 0.0, "conduction": 1.13}, "amorphous Si₂N₂O": {"valence": -1.78, "conduction": 3.23}}, "HISS": {"Si": {"valence": 0.0, "conduction": 1.41}, "amorphous Si₂N₂O": {"valence": -2.08, "conduction": 3.8}}, "TASK": {"Si": {"valence": 0.0, "conduction": 1.0}, "amorphous Si₂N₂O": {"valence": -1.65, "conduction": 3.64}}, "r²SCAN": {"Si": {"valence": 0.0, "conduction": 0.76}, "amorphous Si₂N₂O": {"valence": -1.43, "conduction": 2.64}}, "G₀W₀ from HSE06, in the bulk crystal, on HSE06's scale, with no like correction to the defect's levels": {"known_error": "G₀W₀'s edges aren't shown to be better than the hybrids'. It has no vertex terms or vibrations, its gap of Si is 1.41 eV, or 26% over the 1.12 measured at room temperature, and a start from r²SCAN made seven crystals' gaps 6 to 15% narrower.", "Si": {"valence": -0.55, "conduction": 0.86}}}, "reaction_energy_at_mid-gap_eV": {"exchanging atoms with black P and Si": {"HSE06": -1.22, "HISS": -1.23, "r²SCAN": -1.2}}, "effect on the gap of Si": {"bare, it has a deep level in the gap; with the passivant, it is neutral across the gap": ["HSE06", "HISS", "r²SCAN"]}, "lowest_held_charges_as_the_Fermi_level_rises_through_that_gap": {"bare": {"HSE06": ["0", "−1"], "HISS": ["+1", "0", "−1"], "TASK": ["0", "−1"], "r²SCAN": ["0", "−1"]}, "passivated": {"HSE06": ["0"], "HISS": ["0"], "r²SCAN": ["0"]}}, "charge_transition_levels_eV": {"bare": {"+1/0": {"HSE06": -0.02, "HISS": 0.08, "TASK": -0.29, "r²SCAN": -0.28}, "0/−1": {"HSE06": 0.93, "HISS": 1.26, "TASK": 0.8, "r²SCAN": 0.67}}, "passivated": "No deep level was found."}, "agreement_of_the_functionals": {"all_give_the_reaction_with_the_elements_one_sign": true, "all_give_one_effect_on_the_gap": true}, "bare_at_mid-gap_in_HSE06": [{"charge": "0", "net_spin_moment_mu_B": 1, "atoms": [{"atom": "Si8", "bonds_angstrom": {"Si16": 2.355, "Si17": 2.363, "Si2": 2.436}, "bond_angles_degrees": [107.9, 110.2, 112.4], "iao_charge": -0.03, "iao_charge_in_the_clean_stack": 0.11}], "largest_move_of_a_host_atom_angstrom": {"within 5 Å": 0.08, "beyond": 0.05}, "hirshfeld_spins": {"Si8": 0.55}, "hyperfine_couplings_MHz": [{"atom": "Si8", "isotope": "Si-29", "isotropic": -271.8, "principal_values": [-410.7, -203.6, -201.2]}, {"atom": "Si19", "isotope": "Si-29", "isotropic": -35.5, "principal_values": [-40.5, -33.5, -32.4]}, {"atom": "Si20", "isotope": "Si-29", "isotropic": -30.1, "principal_values": [-33.5, -29.1, -27.8]}, {"atom": "Si2", "isotope": "Si-29", "isotropic": -13.2, "principal_values": [-22.9, -9.0, -7.7]}], "localised_orbitals": [{"eV": -0.29, "spin": "up", "filling": 1.0, "share_on_the_near_atoms": 0.41, "largest_shares": {"Si8": 0.21}}, {"eV": 1.2, "spin": "down", "filling": 0.0, "share_on_the_near_atoms": 0.63, "largest_shares": {"Si8": 0.32, "Si2": 0.05}}], "included_correction_for_periodic_images_eV": 0.0}], "passivated_in_HSE06": [{"charge": "0", "net_spin_moment_mu_B": 0, "atoms": [{"atom": "P245", "bonds_angstrom": {"Si16": 2.324, "Si17": 2.332, "Si2": 2.392}, "bond_angles_degrees": [103.6, 105.3, 107.4], "iao_charge": -0.26}], "new_bonds_angstrom": {"Si2–P245": 2.39, "Si16–P245": 2.32, "Si17–P245": 2.33}, "largest_move_of_a_host_atom_angstrom": {"within 5 Å": 0.12, "beyond": 0.06}, "included_correction_for_periodic_images_eV": 0.0, "near_atoms_angstrom": {"P245": [0.0, 0.0, 0.0], "Si16": [-0.62, 1.8, 1.33], "Si17": [-0.74, -1.85, 1.21], "Si2": [2.39, -0.03, 0.04], "O240": [-3.1, -0.29, -0.76], "O244": [-1.43, -1.31, -2.67], "N144": [3.09, -0.36, -1.53], "Si208": [-2.65, -0.29, -2.31], "Si20": [1.06, -2.01, 2.75], "Si19": [1.21, 1.95, 2.74], "O242": [0.06, 2.49, -2.66], "Si10": [2.99, 2.01, 1.16], "O226": [-2.26, 1.19, -2.8], "Si11": [3.02, -1.81, 1.49], "Si9": [-0.72, 3.83, 0.1], "Si7": [-0.92, -3.84, -0.15], "Si24": [-2.62, 1.8, 2.65]}}], "charges_tried_and_not_held_with_the_passivant": {"r²SCAN": {"+2": "a hole lay in the stack's own filled states, wholly or in part", "+1": "a hole lay in the stack's own filled states, wholly or in part", "−1": "an electron lay in the stack's own empty states, wholly or in part", "−2": "an electron lay in the stack's own empty states, wholly or in part"}}, "run_times": ["r²SCAN relaxation in our DFT code, 10 runs (243 to 244 atoms): 43 to 359 s each on 16 vCPUs (AMD EPYC, Intel Xeon).", "search of the defect's forms with the learned potential PET-MAD, 2 runs (243 atoms): 284 to 318 s each on 16 vCPUs (AMD EPYC).", "r²SCAN single point with a search for lower states in our DFT code, 4 runs (243 to 244 atoms): 87 to 348 s each on 16 vCPUs (AMD EPYC, Intel Xeon).", "r²SCAN rough single points on the proposed forms in our DFT code, 3 runs (243 atoms): 61 to 77 s each on 16 vCPUs (AMD EPYC).", "HSE06 relaxation in our DFT code (244 atoms): 251 s on 16 vCPUs (AMD EPYC).", "HSE06 single point with a search for lower states in our DFT code, 2 runs (243 to 244 atoms): 364 to 626 s each on 32 vCPUs (AMD EPYC).", "HSE06 relaxation in our DFT code, 3 runs (243 atoms): 19 to 23 s each on one H200.", "HSE06 single point with a search for lower states in our DFT code, 2 runs (243 atoms): 28 to 32 s each on one H200.", "HISS single point with a search for lower states in our DFT code, 3 runs (243 atoms): 45 to 62 s each on one H200.", "HISS single point with a search for lower states in our DFT code (244 atoms): 365 s on 32 vCPUs (AMD EPYC).", "TASK single point with a search for lower states in our DFT code, 4 runs (243 to 244 atoms): 93 to 336 s each on 16 vCPUs (AMD EPYC, Intel Xeon).", "r²SCAN relaxation in our DFT code, 8 runs (243 atoms): 10 to 19 s each on one H100.", "r²SCAN single point with a search for lower states in our DFT code (243 atoms): 11 s on one H100.", "HSE06 relaxation in our DFT code (243 atoms): 16 s on one H100.", "HSE06 single point with a search for lower states in our DFT code (243 atoms): 41 s on one H100.", "HISS single point with a search for lower states in our DFT code (243 atoms): 53 s on one H100."]}